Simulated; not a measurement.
{"formula": "Rb4OICl", "space_group": "Cmcm", "property": "Bader charges", "method": {"name": "r²SCAN+rVV10, with Bader's analysis of the density", "program": "our DFT code", "known_error": "In our tests on over 100 crystals, our DFT code's and VASP's mean charges of an element differed by 0.01 e in the median, and by about 0.3 e at most, in perchlorates, where our DFT code's match a calculation with all the electrons."}, "notes": ["A Bader charge is not an oxidation state: in a salt it's usually smaller, and in an alloy it also counts how the atoms share the space.", "Our own script averages the atoms' charges, and gives any maximum of the density on a bond between two like atoms of a non-metal or metalloid to those atoms.", "The values leave out spin–orbit coupling."], "caution": "The crystal's structure or ground state is in some doubt; see the notes after the results.", "structure": {"cell": {"a": 7.634, "b": 17.353, "c": 7.668}, "sites": [["Rb", "4c", 0, 0.0892, 0.25], ["Rb", "4c", 0, 0.3961, 0.25], ["Rb", "8d", 0.25, 0.25, 0], ["O", "4c", 0, 0.2436, 0.25], ["I", "4c", 0, 0.6014, 0.25], ["Cl", "4c", 0, 0.8843, 0.25]], "relaxed_in": "r²SCAN+rVV10", "starting_structure": "a calculated one from the Alexandria database"}, "values": {"mean_charges_e": {"Rb": 0.8, "O": -1.51, "I": -0.81, "Cl": -0.88}, "mean_basin_volumes_Å3": {"Rb": 29.3, "O": 19.6, "I": 59.6, "Cl": 45.0}}, "ground_state": {"method": "r²SCAN+rVV10", "program": "our DFT code", "energy_above_hull_meV_per_atom": 39, "magnetic_order": "none"}, "notes_on_the_results": {"notes": ["The basins leave out 5% of the cell, where the density is under 0.001 electrons per bohr³.", "The remaining notes are on the crystal's structure and ground state.", "At its size, the gap in r²SCAN+rVV10 is typically 20 to 40% too narrow, by our tests, and can be under half the real one."]}, "run_times": {"this_property": ["Our DFT code, r²SCAN+rVV10 single point with Bader charges (14 atoms, 90 k-points): 14 s on 16 vCPUs (Intel Xeon)."]}}